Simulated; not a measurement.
{"formula": "YBiO2Se", "space_group": "P2_1/m", "property": "band gap", "method": {"name": "HSE06, without phonons or spin–orbit coupling, but for the values that name the coupling", "program": "dft", "known_error": "In our tests on 56 compounds of Tl, Pb or Bi, HSE06 without spin–orbit coupling missed the measured gap by 0.5 eV on average, and was usually too wide."}, "notes": ["HSE06's band edges were sought on its k-mesh, at points where the ground state's bands lie at or near their edges, and where its own levels pointed to a narrower gap. So a place that symmetry doesn't fix is usually taken from those bands, and is only rough.", "The change that spin–orbit coupling makes to the gap is from HSE06 made self-consistent with it.", "In our tests on 16 gaps under 4 eV, HSE06 with the coupling was 0.2 eV narrower than measured on average, and it can be 1 eV narrower in an ionic crystal.", "Coordinates of k are in the reciprocal axes of the conventional cell."], "structure": {"cell": {"a": 6.527, "b": 3.996, "c": 7.701, "beta": 105.68}, "sites": [["Y", "2e", 0.184, 0.25, 0.4258], ["Bi", "2e", 0.1883, 0.25, 0.9098], ["O", "2e", 0.9809, 0.25, 0.6267], ["O", "2e", 0.9965, 0.25, 0.1214], ["Se", "2e", 0.5572, 0.25, 0.2901]], "relaxed_in": "r²SCAN", "starting_structure": "a calculated one from the Alexandria database"}, "values": {"band_gap_eV": 2.87, "gap_type": "indirect", "valence_top_at": "zone-boundary point k = (0, 0, 0.5)", "conduction_bottom_at": "near k = (0.21, 0.37, 0.23)", "least_direct_gap_eV": 3.32, "least_direct_gap_at": "near k = (0.21, 0.33, 0.23)", "band_gap_with_spin_orbit_eV": 2.46, "least_direct_gap_with_spin_orbit_eV": 2.76}, "ground_state": {"method": "r²SCAN", "program": "dft", "energy_above_hull_meV_per_atom": 82, "band_gap_eV": 2.44, "band_gap_with_spin_orbit_eV": 2.04, "magnetic_order": "none"}, "run_times": {"this_property": ["HSE06 single point with band energies, 2 runs (10 atoms): 16 s (30 k-points, bands at 3 k-points) and 19 s (50 k-points, bands at 9 k-points) on 16 vCPUs (AMD EPYC).", "HSE06+SOC single point with band energies (10 atoms, 30 k-points, bands at 3 k-points): 80 s on 16 vCPUs (AMD EPYC).", "Together these used 31 vCPU-minutes."]}}